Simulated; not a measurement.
{"formula": "Co13Pt3", "space_group": "P-6m2", "property": "Raman spectrum", "method": {"name": "harmonic modes at Γ, from force constants by displacements in r²SCAN", "program": "The DFT code, with our own scripts for the modes and their symmetries", "known_error": "In our tests on 8 metals, half of 23 measured Raman lines were met within 2.1%, but three were 13 to 15% off."}, "notes": ["The lines' areas aren't calculated.", "Scattering by magnons is left out.", "The k-points can move a metal's low modes far: in our tests a denser mesh raised one by half in one metal, and made a large imaginary one real in another.", "The values leave out spin–orbit coupling.", "The remaining notes are on the crystal's structure and ground state.", "r²SCAN puts the magnetic metals Cr, Fe and Co too low in energy beside many of their compounds, so one that has been made can seem unstable, most of all where that element is among its competing phases.", "r²SCAN can give a metal moments that are too large, or that the real one lacks, and can choose the wrong order."], "caution": "Some of these results are doubtful; see the notes after them.", "values": {"lines_allowed_by_symmetry": 20, "strongest_line_cm-1": null, "strongest_line_percent_of_area": null, "strongest_line_efficiency_1e-9_per_cm_per_sr": null, "total_efficiency_1e-9_per_cm_per_sr": null, "lines": [{"frequency_cm-1": 70, "symmetry": "E′", "kinetic_energy_and_motion": "Co 73%, Pt 27%"}, {"frequency_cm-1": 75, "symmetry": "E′", "kinetic_energy_and_motion": "Co 51%, Pt 49%"}, {"frequency_cm-1": 78, "symmetry": "E″", "kinetic_energy_and_motion": "Pt 71%, Co 29%"}, {"frequency_cm-1": 98, "symmetry": "E′", "kinetic_energy_and_motion": "Co 89%"}, {"frequency_cm-1": 98, "symmetry": "A1′", "kinetic_energy_and_motion": "Pt 78%, Co 22%"}, {"frequency_cm-1": 128, "symmetry": "E″", "kinetic_energy_and_motion": "Co 91%"}, {"frequency_cm-1": 144, "symmetry": "E′", "kinetic_energy_and_motion": "Co 97%"}, {"frequency_cm-1": 151, "symmetry": "E′", "kinetic_energy_and_motion": "Co 95%"}, {"frequency_cm-1": 156, "symmetry": "A1′", "kinetic_energy_and_motion": "Co 91%"}, {"frequency_cm-1": 164, "symmetry": "E″", "kinetic_energy_and_motion": "Co 100%"}, {"frequency_cm-1": 166, "symmetry": "E′", "kinetic_energy_and_motion": "Co 79%, Pt 21%"}, {"frequency_cm-1": 204, "symmetry": "A1′", "kinetic_energy_and_motion": "Co 96%"}, {"frequency_cm-1": 208, "symmetry": "E″", "kinetic_energy_and_motion": "Co 100%"}, {"frequency_cm-1": 221, "symmetry": "E′", "kinetic_energy_and_motion": "Co 99%"}, {"frequency_cm-1": 234, "symmetry": "A1′", "kinetic_energy_and_motion": "Co 97%"}, {"frequency_cm-1": 235, "symmetry": "E″", "kinetic_energy_and_motion": "Co 100%"}, {"frequency_cm-1": 251, "symmetry": "A1′", "kinetic_energy_and_motion": "Co 94%"}, {"frequency_cm-1": 252, "symmetry": "E′", "kinetic_energy_and_motion": "Co 81%, Pt 19%"}, {"frequency_cm-1": 260, "symmetry": "E″", "kinetic_energy_and_motion": "Co 80%, Pt 20%"}, {"frequency_cm-1": 273, "symmetry": "E′", "kinetic_energy_and_motion": "Co 80%, Pt 20%"}], "optical_modes_by_where_symmetry_allows_them": {"Raman": "5A1′ + 6E″", "infrared": "6A2″", "Raman and infrared": "9E′", "neither Raman nor infrared": "A1″ + 3A2′"}}, "structure": {"cell": {"a": 5.125, "c": 8.257}, "sites": [["Co", "1a", 0, 0, 0], ["Co", "3j", 0.4937, 0.5063, 0], ["Co", "3k", 0.8425, 0.1575, 0.5], ["Co", "6n", 0.163, 0.837, 0.2454], ["Pt", "1d", "1/3", "2/3", 0.5], ["Pt", "2i", "2/3", "1/3", 0.2503]], "relaxed_in": "r²SCAN", "starting_structure": "a calculated one from the Alexandria database"}, "ground_state": {"method": "r²SCAN", "program": "dft", "energy_above_hull_meV_per_atom": 40, "magnetic_order": "ferromagnetic"}, "notes_on_the_results": {"notes": ["In r²SCAN the crystal has no gap, so any laser would be in resonance.", "A separate calculation of its harmonic spectrum, by frozen waves, found no imaginary mode at its own wavevectors."]}, "run_times": {"this_property": ["r²SCAN finite-difference Γ-point phonons with their ground state (16 atoms, 600 k-points, spin-polarised): 96 min on 16 vCPUs (Intel Xeon)."]}}